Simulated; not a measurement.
{"formula": "CuFeI4", "space_group": "I-4", "property": "band gap", "method": {"name": "HSE06, without phonons or spin–orbit coupling, but for the values that name the coupling", "program": "dft", "known_error": "In our tests on 44 magnetic insulators of 3d metals, HSE06 missed the measured gap, mostly an edge of absorption, by 0.7 eV on average, and was usually too wide."}, "notes": ["Whether the gap is direct is judged in the zone of the magnetic cell, which is twice as large as the crystal's primitive cell and folds its bands.", "That is with the moments along c, and is only an estimate, since a magnet's band edges may be other states in the two methods.", "The remaining notes are on the crystal's structure and ground state.", "Another structure of this formula, one from our own calculations in space group I222, lies 14 meV per atom below the crystal.", "r²SCAN binds monovalent Cu in halides too weakly against divalent Cu and the metal, by 0.3 to 0.5 eV for each Cu atom in our tests against measurement. So it makes the real CuCl, CuBr and CuI unstable, and halides with less Cu too stable.", "r²SCAN+U+rVV10 can choose the wrong magnetic order, or give one to a crystal that really has none."], "structure": {"cell": {"a": 6.058, "c": 11.436}, "sites": [["Cu", "2a", 0, 0, 0], ["Fe", "2c", 0, 0.5, 0.25], ["I", "8g", 0.2515, 0.2529, 0.1242]], "relaxed_in": "r²SCAN+U+rVV10 (U = 2.5 eV on Fe)", "starting_structure": "a calculated one, made by putting other elements into a structure from the Materials Project or the Crystallography Open Database and relaxing it with the learned potential PET-OMat"}, "values": {"band_gap_eV": 1.79, "gap_type": "indirect", "least_direct_gap_eV": 1.87, "band_gap_with_spin_orbit_eV": 1.59, "sizes_of_the_largest_moments_within_atomic_spheres_μB": {"Fe": 3.87, "I": 0.11}}, "ground_state": {"method": "r²SCAN+U+rVV10", "program": "dft", "energy_above_hull_meV_per_atom": 56, "band_gap_eV": 0.84, "band_gap_with_spin_orbit_eV": 0.64, "magnetic_order": "antiferromagnetic"}, "notes_on_the_results": {"notes": ["The gap with spin–orbit coupling is HSE06's, less the 0.20 eV that the coupling takes from the gap in r²SCAN+U+rVV10 on this structure."]}, "run_times": {"this_property": ["HSE06 single point with band energies (12 atoms, 18 k-points, bands at 7 k-points, spin-polarised): 45 s on 16 vCPUs (AMD EPYC)."]}}